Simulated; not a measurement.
{"formula": "BaTe4O9", "space_group": "C2/c", "property": "the electronic and static permittivities, Born charges and optical vibrations at Γ", "method": {"name": "the dielectric response, starting from the crystal as relaxed in PBE", "program": "our DFT code", "run_in": "PBE", "as_run": ["Our DFT code calculated the response to a field and the vibrations at Γ by perturbation theory in PBE, for the relaxed crystal."], "by_quantity": ["birefringence: PBE, of the electrons alone, at long wavelengths; in size", "refractive index: PBE, of the electrons alone, at long wavelengths"], "in_general": "Perturbation theory gives the electronic permittivity and, except in most magnets, the Born charges. Where it can't take the ground state's functional, another stands in. Harmonic vibrations give the ions' part. Against measurements, r²SCAN's electronic permittivity was typically 5% off (HSE06's 2%), at worst 31% high or 66% low, and the top frequency 3%. Across 120 crystals, r²SCAN's static permittivity was typically 4% off below 20, and 21% above. Our DFT code gives the electrons' response and force constants. A repeat uses VASP. Our own scripts take slopes where runs give only forces or Berry phases, impose symmetry and sum rules, find the modes, and apply Gonze and Lee's formulas."}, "notes": ["Our DFT code calculated the response to a field and the vibrations at Γ by perturbation theory in PBE, for the relaxed crystal."], "caution": "Some of these results are doubtful; see the notes after them.", "structure": {"cell": {"a": 20.35, "b": 4.592, "c": 23.401, "beta": 111.93}, "sites": [["Ba", "8f", 0.2085, 0.1997, 0.158], ["Te", "8f", 0.0455, 0.3357, 0.6559], ["Te", "8f", 0.0827, 0.3692, 0.5088], ["Te", "8f", 0.1185, 0.1572, 0.2837], ["Te", "8f", 0.1959, 0.0211, 0.4523], ["O", "8f", 0.0049, 0.506, 0.0567], ["O", "8f", 0.0635, 0.2669, 0.1834], ["O", "8f", 0.096, 0.2326, 0.7491], ["O", "8f", 0.1155, 0.2771, 0.4352], ["O", "8f", 0.1279, 0.2823, 0.6398], ["O", "8f", 0.1318, 0.2836, 0.0315], ["O", "8f", 0.171, 0.0738, 0.8632], ["O", "8f", 0.2053, 0.2191, 0.2757], ["O", "8f", 0.237, 0.1894, 0.5507]], "relaxed_in": "PBE", "starting_structure": "a measured one from the Crystallography Open Database"}, "values": {"electronic_permittivity": 4.31, "static_permittivity": 18.8, "refractive_index": 2.077, "birefringence": 0.223, "lowest_optical_vibration_at_Γ_in_cm⁻¹": 19, "highest_vibration_at_Γ_without_the_longitudinal_shift_in_cm⁻¹": 748, "highest_vibration_at_Γ_with_the_longitudinal_shift_in_cm⁻¹": 749}, "notes_on_the_results": {"notes": ["Electronic permittivity ε∞, with the ions held: 4.02 along b, and from 3.99 to 4.93 in the plane of a and c, with a mean of 4.31. Well below the gap and above the vibrations, the mean gives a refractive index of 2.077, and the birefringence is 0.223.", "Born charges in e, as means over directions, with their range over an element's sites: Ba +2.81, Te +4.08 to +4.16, O −2.61 to −1.70.", "Static permittivity, with the ions free and the cell held: 10.5 along b, and from 13.2 to 32.6 in the plane of a and c, with a mean of 18.8. Of the 14.4 that the ions add to the mean, 2.58 comes from the vibration at 237 cm⁻¹ (kinetic energy 82% O and 18% Te). The lowest vibration that adds 0.1 or more is at 34 cm⁻¹ (77% Te and 20% O), and adds 0.12. The polar vibrations' mean frequency, weighted by what each adds and taken over inverse squares, is 105 cm⁻¹.", "Optical vibrations at Γ, without the longitudinal shift, run from 19 to 748 cm⁻¹, and number 165. The lowest one's kinetic energy is 73% Te and 19% O, and the highest one's 90% O and 10% Te. With the field that a long polar wave brings, the highest frequency in any direction is 749 cm⁻¹.", "The lowest frequency is too near zero to tell whether the crystal would distort, since for such a vibration a real one under 20 cm⁻¹ can't be told from an imaginary one."], "on_the_method": {"caveats": ["The lowest frequency is too near zero to tell whether the crystal would distort, since for such a vibration a real one under 20 cm⁻¹ can't be told from an imaginary one."]}}, "run_times": {"this_calculation": ["Our DFT code, PBE DFPT Γ-point phonons, permittivity and Born charges with their ground state (56 atoms, 12 k-points, 80-point k-mesh for the field's response in a reduced basis): 4.5 h on 16 vCPUs (Intel Xeon)."]}}